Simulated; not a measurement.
{"formula": "CeCuBr6", "space_group": "C2/m", "property": "refractive index and optical absorption", "method": {"name": "r²SCAN+rVV10 by independent particles, moved to HSE06's gap, without excitons, local fields, phonons or spin–orbit coupling", "program": "dft", "known_error": "We have no test on magnets, and in our tests on 54 other crystals with direct gaps over 1.2 eV, it missed the refractive index measured below the gap by 3% on average."}, "notes": ["The onsets share the error of HSE06's gap. In our tests on 44 magnetic insulators of 3d metals, HSE06 missed the measured gap, mostly an edge of absorption, by 0.7 eV on average, and was usually too wide.", "The remaining notes are on the crystal's structure and ground state.", "r²SCAN leaves the 4f electron of trivalent Ce at the Fermi level, which can make an insulator a metal. A partly filled 4f shell has several states in r²SCAN, and a calculation can end in one that is up to 0.1 eV per atom above the lowest. r²SCAN binds monovalent Cu in halides too weakly against divalent Cu and the metal, by 0.3 to 0.5 eV for each Cu atom in our tests against measurement. So it makes the real CuCl, CuBr and CuI unstable, and halides with less Cu too stable.", "Without a U, the gap in r²SCAN+rVV10 of a compound with moments on an open d shell can be several times too narrow.", "r²SCAN+rVV10 can choose the wrong magnetic order, or give one to a crystal that really has none."], "caution": "Some of these results are doubtful; see the notes after them.", "structure": {"cell": {"a": 6.784, "b": 11.154, "c": 6.672, "beta": 94.42}, "sites": [["Ce", "2a", 0, 0, 0], ["Cu", "2c", 0, 0, 0.5], ["Br", "4i", 0.3362, 0, 0.2504], ["Br", "8j", 0.1501, 0.159, 0.7206]], "relaxed_in": "r²SCAN+rVV10", "starting_structure": "a calculated one from the Alexandria database"}, "values": {"refractive_index_at_long_wavelengths": 2.16, "electronic_permittivity": 4.67, "refractive_index_at_589_nm": 2.74, "refractive_index_at_589_nm_by_polarisation": {"at 12° from a": 2.27, "at 25° from b": 2.84, "at 29° from c": 3.07}, "birefringence_at_long_wavelengths": 0.271, "birefringence_at_589_nm": 0.798, "abbe_number": null, "onset_of_direct_absorption_at_1_per_μm_eV": 2.04, "onset_above_band_gap_eV": 0.19, "onset_of_direct_absorption_at_10_per_μm_eV": 2.11, "direct_absorption_at_589_nm_per_μm": 8.9, "efficiency_of_an_ideal_solar_cell_0.5_μm_thick_by_direct_absorption_percent": 20.2}, "ground_state": {"method": "r²SCAN+rVV10", "program": "dft", "energy_above_hull_meV_per_atom": 65, "magnetic_order": "antiferromagnetic"}, "notes_on_the_results": {"notes": ["Every transition is moved up by 1.22 eV, which makes the least direct gap 1.95 eV, as in HSE06. The band gap in HSE06 is 1.86 eV, and without phonons nothing is absorbed between the two.", "The transition across r²SCAN+rVV10's least direct gap is forbidden or nearly so: its Kane energy 2|p|²/m is under 0.01 eV. No transition at that point up to 3.0 eV higher has a mean Kane energy of 1 eV.", "Some polarisation reaches 1 per μm at 1.98 eV, and at 2.09 eV all of them do, a spread of 0.12 eV. The first polarisation lies at 44° from a and the last at 14° from a, 49° apart. In between, the strongest absorption falls back to 1.1 per μm, at 2.03 eV.", "Up to 9 eV, the mean ε₂, smoothed by 0.1 eV, has peaks of 1.2 at 2.2 eV, 3.8 at 2.9 eV, 2.9 at 4.6 eV and 2.8 at 6.7 eV.", "Light of 589 nm lies above the direct gap, so the index there is the real part of a complex one, which we haven't tested and which can change fast with the wavelength. The mean index rises by 0.2662 from 656 to 486 nm, for an Abbe number of 6.4, which doesn't count, since the crystal absorbs at or near those wavelengths.", "Sunlight (AM1.5G) offers 18.1 mA/cm² above the band gap of 1.86 eV, of which a film 500 nm thick on a mirror, with no reflection at its front, absorbs 14.1 by direct transitions. With only the radiative loss of a perfect absorber with that gap, a film's efficiency would be 20.2%. That is as uncertain as the absorption near the edge.", "The shift exceeds the gap that it corrects, so the strength of the absorption near the edge is uncertain. Where that absorption is strong, the index is uncertain too, even at long wavelengths. In a magnet one shift for all transitions is crude, and those within an ion's own shell, which colour many such crystals, are missing. Local fields would lower the index and the absorption most for light polarised perpendicular to its chains. r²SCAN+rVV10 misplaces the f levels of Ce, so the transitions from or to them are unreliable.", "The remaining notes are on the crystal's structure and ground state.", "Its Ce comes out tetravalent, with no moment, which is doubtful in a compound without N, O, F or Cl: in our tests Ce was trivalent in all 30 such compounds that had a gap and a measured structure, though most of their formulas ask for that. So the real crystal, if it exists, may have moments on Ce, and then a narrower gap or none, whatever the method's usual error."]}, "run_times": {"this_property": ["HSE06 single point with band energies (16 atoms, 18 k-points, bands at 7 k-points, spin-polarised): 4.7 min on 32 vCPUs (AMD EPYC).", "r²SCAN+rVV10 single point with independent-particle optics, 2 runs (16 atoms, 90 k-points, spin-polarised): 2.2 min (1 k-point for the optics, 50 empty bands) and 12 min (112 empty bands, k·p interpolation between the k-points) on 16 vCPUs.", "Together these used 6.3 vCPU-hours."]}}